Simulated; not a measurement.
{"formula": "DyFeB4", "space_group": "Pbam", "property": "electric field gradients and quadrupole couplings", "method": {"name": "r²SCAN", "program": "our DFT code", "known_error": "In our tests on 74 crystals, none a known magnet or with a U, 83 quadrupole couplings lay typically 10% from the measured ones, but small ones can be far off, and in four salts with nearly degenerate d orbitals Fe's Mössbauer splittings were mostly 1.6 to 3 times too large."}, "notes": ["The gradients are for atoms at rest. Vzz is the tensor's principal value of largest size. A coupling is the size of eQVzz/h, for the isotope's tabulated quadrupole moment Q (Stone, IAEA, INDC(NDS)-0833, 2021). A site's number counts its element's sites in the structure's order.", "The gradients are those of the magnetic state, whose order, uneven filling of the orbitals or slight distortion can give a site a gradient or an asymmetry that the structure's symmetry forbids. Where it makes a site's atoms differ, the largest is given. An NQR line leaves out the hyperfine field of that order, which would split it.", "In our tests on five metals of lanthanides with 4f in the core, each relaxed in both codes, our DFT code's and VASP's gradients at atoms other than the lanthanide and Pt differed by up to a quarter, and small ones and their asymmetries by more.", "Any hyperfine field from the 4f moments of Dy is left out.", "The remaining notes are on the crystal's structure and ground state.", "Dy is calculated as trivalent, with its 4f electrons held in the core, so their moment and levels are left out. Its PAW file is pslibrary's, regenerated with an added f projector that was set by agreement with VASP.", "r²SCAN can give a metal moments that are too large, or that the real one lacks, and can choose the wrong order."], "caution": "Some of these results are doubtful; see the notes after them.", "structure": {"cell": {"a": 5.886, "b": 11.391, "c": 3.413}, "sites": [["Dy", "4g", 0.1267, 0.1499, 0], ["Fe", "4g", 0.1277, 0.4153, 0], ["B", "4h", 0.0229, 0.6908, 0.5], ["B", "4h", 0.1125, 0.5466, 0.5], ["B", "4h", 0.1393, 0.9675, 0.5], ["B", "4h", 0.2189, 0.8164, 0.5]], "relaxed_in": "r²SCAN", "starting_structure": "a calculated one from the Materials Project"}, "values": {"sites": {"Dy": {"Vzz_1e21_V_per_m2": null}, "Fe": {"Vzz_1e21_V_per_m2": -1.12, "asymmetry": 0.65}, "B1": {"Vzz_1e21_V_per_m2": 0.82, "asymmetry": 0.38, "Vzz_axis": "along c", "isotope": "11B", "quadrupole_coupling_size_MHz": 0.804, "highest_NQR_line_MHz": 0.411}, "B2": {"Vzz_1e21_V_per_m2": 0.94, "asymmetry": 0.17, "Vzz_axis": "along c", "isotope": "11B", "quadrupole_coupling_size_MHz": 0.923, "highest_NQR_line_MHz": 0.464}, "B3": {"Vzz_1e21_V_per_m2": 0.88, "asymmetry": 0.37, "Vzz_axis": "along c", "isotope": "11B", "quadrupole_coupling_size_MHz": 0.862, "highest_NQR_line_MHz": 0.441}, "B4": {"Vzz_1e21_V_per_m2": 0.6, "asymmetry": 0.25, "Vzz_axis": "along c", "isotope": "11B", "quadrupole_coupling_size_MHz": 0.589, "highest_NQR_line_MHz": 0.298}}}, "ground_state": {"method": "r²SCAN", "program": "our DFT code", "energy_above_hull_meV_per_atom": 0, "magnetic_order_without_4f_moments": "antiferromagnetic", "kind_of_order_is_decided_in_this_method": false}, "notes_on_the_results": {"notes": ["In 10²¹ V/m², Vzz comes out as −4.18 (asymmetry 0.02) at Dy. That isn't given as a value, since the 4f electrons are frozen as a round shell, which leaves out their own gradient.", "By Löwdin's projections, B1's p orbital along the axis of Vzz holds 0.86 electrons, and the two across it 0.87 each on average; B2's p orbital along the axis of Vzz holds 0.89 electrons, and the two across it 0.88 each on average; B3's p orbital along the axis of Vzz holds 0.86 electrons, and the two across it 0.88 each on average. These counts move charge from anions to cations, so they compare only between sites with like neighbours, and to about 0.03 electron. In our tests an imbalance of under 0.2 electron followed the gradient poorly.", "At Fe, a coarser mesh of k-points may change the gradient by up to a quarter, or by 0.04 × 10²¹ V/m² where it is small.", "The remaining notes are on the crystal's structure and ground state.", "The magnetic order is undecided, since the lowest states are too close to rank with confidence."]}, "run_times": {"this_property": ["Our DFT code, r²SCAN single point with electric field gradients, 2 runs (24 atoms, spin-polarised): 61 s (360 k-points) and 1.8 min (832 k-points) on 16 vCPUs (AMD EPYC).", "Our DFT code, r²SCAN single point (24 atoms, 360 k-points, spin-polarised): 59 s on 16 vCPUs (AMD EPYC).", "Together these used 60 vCPU-minutes."]}}